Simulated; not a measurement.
{"formula": "ZrPd2Pt8", "space_group": "C2/m", "property": "orbital make-up of the electronic states", "method": {"name": "r²SCAN, with Löwdin's projections of the states", "program": "our DFT code", "known_error": "In our tests on 61 crystals, our DFT code and VASP agreed within 0.05 eV on a centre and 1 point on a share nine times in ten, but another choice of orbitals often changes a share by 10 to 60% of itself, and typically moves a centre by 0.1 eV, or by 0.3 for an early metal's d and 0.7 for a metal's p."}, "notes": ["Our DFT code projects the states on free atoms' orbitals, made orthogonal by Löwdin's method, and our own script averages over energy, so counts and shares are approximate.", "A shell's centre is the mean energy of the middle 80% of its filled states, over all its element's atoms, and its marks are the means around their 10% and 90% points. Its count includes its share of the bonds, so a formally empty shell has one too.", "Energies are from the Fermi level, and states are counted down to −12 eV, or −17 for Zr 4d. A shell may have gaps between its marks, so its centre is a mean and needn't be a level. Weight in a distant band can pull a mark far out, and the centre too.", "Densities of states are of both spins, and are converged to about 5%, except beside narrow peaks and in dips. Those at the Fermi level are averaged over about 0.1 eV, so beside a steep edge they take in its tail.", "The rest of the states lies in shells that aren't named, such as most elements' outer s, or in no orbital, as between the atoms. Most metals' empty p shells aren't projected on, so their neighbours' counts and shares take in part of that weight.", "These states are calculated without spin–orbit coupling, which would split Pt 5d."], "structure": {"cell": {"a": 14.361, "b": 3.934, "c": 6.31, "beta": 105.3}, "sites": [["Zr", "2a", 0, 0, 0], ["Pd", "4i", 0.276, 0, 0.3683], ["Pt", "4i", 0.0908, 0, 0.4439], ["Pt", "4i", 0.1823, 0, 0.9134], ["Pt", "4i", 0.365, 0, 0.8212], ["Pt", "4i", 0.4533, 0, 0.2757]], "relaxed_in": "r²SCAN", "starting_structure": "a calculated one from the Alexandria database"}, "values": {"filled_shells": {"Zr 4d": {"electrons_per_atom": 2.9, "centre_eV": -3.73, "lower_mark_eV": -6.2, "upper_mark_eV": -1.1}, "Pd 4d": {"electrons_per_atom": 9.3, "centre_eV": -2.65, "lower_mark_eV": -5.2, "upper_mark_eV": -0.6}, "Pt 5d": {"electrons_per_atom": 8.9, "centre_eV": -3.31, "lower_mark_eV": -5.7, "upper_mark_eV": -0.8}}, "states_at_the_fermi_level_per_eV_per_atom": 1.14, "mean_states_per_eV_per_atom_in_ranges_from_the_fermi_level": {"−1.5 to 0 eV": 1.24, "−0.3 to 0 eV": 1.2, "0 to 0.3 eV": 0.79, "0 to 1.5 eV": 0.49}, "shares_at_the_fermi_level_percent": {"Pt 5d": 75, "Pd 4d": 18, "Zr 4d": 1, "the rest": 6}, "states_at_the_fermi_level_per_eV_per_atom_of_its_element": {"Zr 4d": 0.18, "Pd 4d": 1.13, "Pt 5d": 1.17}}, "ground_state": {"method": "r²SCAN", "program": "our DFT code", "energy_above_hull_meV_per_atom": 18, "magnetic_order": "none"}, "notes_on_the_results": {"notes": ["Within 1.5 eV of the Fermi level the density of states, per eV and atom and averaged over about 0.1 eV, is highest (1.39) at −1.25 eV. Within 1.5 eV of the Fermi level it is lowest (0.36) at +1.00 eV."]}, "run_times": {"this_property": ["Our DFT code, r²SCAN single point with density of states (11 atoms, 486 k-points, 3,179-point k-mesh for the density of states): 81 s on 16 vCPUs (AMD EPYC)."]}}